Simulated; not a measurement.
{"formula": "C13H9CuN3O3S2", "space_group": "P-1", "property": "relaxed structure and formation energy", "method": {"name": "r²SCAN+rVV10", "program": "dft", "known_error": "On molecular and organic crystals with hydrogen in our tests, none with a Hubbard U, it put 14 formation energies 0.1 eV per atom below their measured enthalpies, and made volumes 5% too small, on average. Its competing phases and elements may have used any of our builds. Put on one zero, their energies agreed within 0.13 meV per atom in nine of ten, but about one magnetic run in fifty ended in another state."}, "notes": ["The hull is built from a list of measured and predicted phases of these elements, in the same method. Most of those were relaxed by a learned potential and then loosely by DFT, which in a few left the potential's cell as it was.", "In our tests the cohesive energies of 22 transition metals missed by 0.4 eV per atom on average, and a compound carries its elements' errors in proportion.", "The formation energy leaves out zero-point energy, which matters with so much hydrogen.", "The cohesive energy is relative to free atoms, and not to free molecules.", "An organic compound can lie far above the hull and still keep, since its bonds change only over high barriers.", "The groups are judged by their atoms' distances, and leave out bonds to metals.", "A label such as C1 counts that element's sites, in the structure's order.", "The formation energy is relative to fcc Cu, graphite, O₂ molecules, N₂ molecules, H₂ molecules and orthorhombic S₈.", "Our list of phases has no other structure of this formula, so none was compared.", "r²SCAN binds monovalent Cu in oxides too weakly against divalent Cu and the metal, by about 0.1 eV for each Cu atom in our test against measurement. So it makes Cu₂O unstable against CuO and Cu, though the real one is stable.", "Without a U, the gap in r²SCAN+rVV10 of a compound with moments on an open d shell can be several times too narrow.", "r²SCAN+rVV10 can choose the wrong magnetic order, or give one to a crystal that really has none."], "caution": "Some of these results are doubtful; see the notes after them.", "values": {"formation_energy_eV_per_atom": -0.131, "energy_above_hull_meV_per_atom": 279, "cohesive_energy_eV_per_atom": 5.11, "band_gap_eV": 1.23, "gap_is_direct": true, "least_direct_gap_eV": 1.23, "density_g_per_cm3": 1.91, "volume_Å3_per_atom": 10.75, "magnetic_order": "ferromagnetic", "kind_of_order_is_decided_in_this_method": false, "net_moment_μB_per_formula_unit": 1.0, "covalent_groups_of_non_metals_per_formula_unit": {"C12H9N2O3S": 1, "CNS": 1}, "dimensions_of_bonding": 0, "is_polar": false, "nearest_neighbours_Å": {"C–H": 1.08, "C–N": 1.17, "C–C": 1.39, "O–S": 1.45, "C–S": 1.62, "Cu–N": 1.91}, "neighbours": {"Cu": "3 N (1 at 1.91 and 2 at 1.99 Å), 1 O at 2.01 Å and 1 S at 2.63 Å [1 more S at 3.02 Å]", "C1 and C2": "1 H at 1.08 Å, 1 N at 1.29 to 1.33 Å and 1 C at 1.39 to 1.44 Å (N–C–C 118 to 121°)", "C3 and C4": "1 N at 1.35 to 1.41 Å and 2 C at 1.39 to 1.44 Å", "C5, C6, C7, C9, C10, C11 and C12": "1 H at 1.08 Å and 2 C at 1.39 to 1.40 Å (C–C–C 118 to 120°)", "C8": "2 C at 1.39 and 1.41 Å (120° apart) and 1 S at 1.78 Å", "C13": "1 N at 1.17 Å and 1 S at 1.62 Å (N–C–S 179°)", "O1 and O3": "1 S at 1.45 Å", "O2": "1 S at 1.50 Å and 1 Cu at 2.01 Å (S–O–Cu 119°)", "N1 and N2": "2 C at 1.29 to 1.41 Å (120 to 122° apart) and 1 Cu at 1.99 Å", "N3": "1 C at 1.17 Å and 1 Cu at 1.91 Å (C–N–Cu 163°)", "H1, H2, H3, H4, H5, H6, H7, H8 and H9": "1 C at 1.08 Å", "S1": "3 O (2 at 1.45 and 1 at 1.50 Å) and 1 C at 1.78 Å", "S2": "1 C at 1.62 Å and 1 Cu at 2.63 Å (C–S–Cu 99°)"}, "shortest_distances_of_other_pairs_Å": {"Cu–C": 2.76}, "lowest_mixture_of_other_formulas": [{"formula": "NH4CH2O2N", "space_group": "Ibam", "share_of_atoms": 0.532, "formation_energy_eV_per_atom": -0.731, "structure_is_from": "the Materials Project"}, {"formula": "C", "share_of_atoms": 0.371}, {"formula": "CuS2", "space_group": "Pnnm", "share_of_atoms": 0.097, "formation_energy_eV_per_atom": -0.214, "structure_is_from": "the Materials Project"}], "energy_above_that_mixture_meV_per_atom": 279}, "structure": {"cell": {"a": 7.298, "b": 7.444, "c": 12.869, "alpha": 82.4, "beta": 85.68, "gamma": 74.21}, "sites": [["Cu", "2i", 0.1919, 0.0436, 0.1398], ["C", "2i", 0.0167, 0.7226, 0.7192], ["C", "2i", 0.0942, 0.6749, -0.0057], ["C", "2i", 0.0981, 0.6364, 0.8183], ["C", "2i", 0.1825, 0.015, 0.3766], ["C", "2i", 0.213, 0.1069, 0.4589], ["C", "2i", 0.2514, 0.5204, 0.0101], ["C", "2i", 0.2516, 0.478, 0.8288], ["C", "2i", 0.2305, 0.8176, 0.3876], ["C", "2i", 0.2896, 0.004, 0.5508], ["C", "2i", 0.3306, 0.421, 0.9265], ["C", "2i", 0.3088, 0.7161, 0.4794], ["C", "2i", 0.3402, 0.8088, 0.5608], ["C", "2i", 0.3614, 0.9561, 0.922], ["O", "2i", -0.0221, 0.7439, 0.2791], ["O", "2i", 0.2798, 0.769, 0.1913], ["O", "2i", 0.2735, 0.4971, 0.3161], ["N", "2i", 0.0211, 0.7319, 0.9004], ["N", "2i", 0.1046, 0.1147, 0.2827], ["N", "2i", 0.27, 1.001, 0.9979], ["H", "2i", 0.0256, 0.7546, 0.0576], ["H", "2i", 0.0651, 0.6547, 0.6488], ["H", "2i", 0.1839, 0.2588, 0.4484], ["H", "2i", 0.3091, 0.4798, 0.0874], ["H", "2i", 0.3123, 0.0764, 0.6144], ["H", "2i", 0.3085, 0.4028, 0.7619], ["H", "2i", 0.3437, 0.5641, 0.486], ["H", "2i", 0.4071, 0.7285, 0.631], ["H", "2i", 0.4533, 0.3009, 0.9362], ["S", "2i", 0.183, 0.6949, 0.2876], ["S", "2i", 0.4866, 0.8906, 0.8177]], "relaxed_in": "r²SCAN+rVV10", "before_relaxation": {"source": "a measured one from the Crystallography Open Database", "space_group": "P-1", "cell": {"a": 7.249, "b": 8.564, "c": 13.124, "alpha": 83.2, "beta": 89.66, "gamma": 70.55}, "sites": [["Cu", "2i", 0.2069, 0.03, 0.1362], ["C", "2i", 0.0207, 0.7602, 0.7312], ["C", "2i", 0.0695, 0.6887, 0.0073], ["C", "2i", 0.0932, 0.6727, 0.8328], ["C", "2i", 0.1911, 0.0071, 0.3719], ["C", "2i", 0.2026, 0.0901, 0.4545], ["C", "2i", 0.2204, 0.5368, 0.0273], ["C", "2i", 0.2434, 0.5213, 0.8478], ["C", "2i", 0.2617, 0.8329, 0.3842], ["C", "2i", 0.2784, 0.0001, 0.5492], ["C", "2i", 0.3068, 0.453, 0.9472], ["C", "2i", 0.3377, 0.7478, 0.4789], ["C", "2i", 0.3444, 0.8314, 0.5606], ["C", "2i", 0.3617, 0.9397, 0.9259], ["O", "2i", 0.0408, 0.7489, 0.2628], ["O", "2i", 0.3306, 0.7944, 0.193], ["O", "2i", 0.3675, 0.5498, 0.312], ["N", "2i", 0.0055, 0.7544, 0.9113], ["N", "2i", 0.1124, 0.0961, 0.2739], ["N", "2i", 0.2784, 0.9787, 0.9985], ["H", "2i", 0.012, 0.7457, 0.0617], ["H", "2i", 0.0694, 0.7132, 0.6721], ["H", "2i", 0.1596, 0.2061, 0.4469], ["H", "2i", 0.2627, 0.4923, 0.0946], ["H", "2i", 0.2837, 0.0565, 0.6049], ["H", "2i", 0.3002, 0.4669, 0.7924], ["H", "2i", 0.3851, 0.6317, 0.4873], ["H", "2i", 0.3944, 0.7722, 0.6241], ["H", "2i", 0.4073, 0.351, 0.9599], ["S", "2i", 0.2468, 0.7199, 0.2816], ["S", "2i", 0.4799, 0.8803, 0.8237]]}}, "measured": ["The calculation began from the structure of COD 7054674 (Hazra et al., New J. Chem., 2015, doi:10.1039/C5NJ00330J)."], "notes_on_the_results": {"notes": ["DFT reaches this structure both by itself and after a learned potential has taken the relaxation's first steps. No distortion of lower symmetry was looked for, except any that an order of spins or orbitals brings, so the crystal may be unstable against one.", "The lowest orders that were compared lie within 1 meV per magnetic atom of each other, so in this method the crystal would order only below about 10 K, if at all, unless other pairs of spins couple more strongly.", "The crystal's relaxation moved far from the starting structure.", "Its volume ends 13% smaller and its cell's b ends 13% shorter than in the measured structure from which it began. The calculation leaves out thermal and zero-point expansion.", "Through its 1 O and 3 N, Cu shares a corner with 1 S. Through its 3 O, S1 shares a corner with 1 Cu. That count leaves out C.", "The strongest bonds, judged by their lengths, form separate Cu₂C₂₆O₆N₆H₁₈S₄ groups, and the shortest contact between those is H–H at 2.26 Å. Between atoms other than H it is C–N at 3.05 Å.", "The magnetic order is undecided, since the lowest states are too close to rank with confidence.", "The gap depends on the order: in r²SCAN+rVV10 and on the same k-points, another state, with opposed spins and no net moment, has a gap that is 0.08 eV wider.", "The band gap is direct, at a point near k = (0.33, −0.28, 0.25). Both edges of the gap belong to the minority spin. The valence bands are as high at the zone-boundary point k = (0.5, 0.5, 0.5), to within 0.01 eV. The conduction bands are as low at the zone-boundary point k = (0.5, 0, 0.5), to within 0.01 eV. Here k is in the reciprocal axes of the conventional cell."]}, "run_times": {"relaxation_and_ground_state": ["The learned potential PET-MAD, first guess at the structure, which DFT may not use (62 atoms): 46 s on 4 vCPUs (AMD EPYC).", "r²SCAN+rVV10 single point, 32 runs: from 13 s (62 atoms, 12 k-points, light settings) to 2.6 min (62 atoms, 60 k-points, spin-polarised, light settings) on 16 vCPUs, summing to 24 min.", "r²SCAN+rVV10 relaxation, 8 runs (spin-polarised): from 15 s (62 atoms, 12 k-points, 2 steps) to 3.2 min (62 atoms, 60 k-points, 3 steps) on 16 vCPUs, summing to 13 min.", "r²SCAN+rVV10 single point with band energies, 2 runs (62 atoms, 60 k-points, spin-polarised): 49 s (bands at 75 k-points) and 92 s (bands at 53 k-points) on 16 vCPUs.", "Together these used 10 vCPU-hours."]}}